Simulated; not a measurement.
{"formula": "Sr5Rh14B10", "space_group": "Fmmm", "property": "surface energy and work function", "of": {"face": "(0 1 0)", "terminations": ["5 B, with 10 Rh at 0.83 Å beneath it as cut", "Sr5Rh4, with 5 B at 1.64 Å beneath it as cut"]}, "method": {"name": "r²SCAN on a slab", "program": "dft", "known_error": "In our r²SCAN tests, work functions were 0.2 eV too low on average and up to 0.7 (37 faces of 16 crystals), and five elements' mean surface energies within 21% of measurement; compounds' are untested."}, "notes": ["The surface stress is rough: in our test on one face of a metal, it went from 0.8 to 1.9 N/m with the mesh and the thickness.", "The slab's two sides differ, so its energy and stress are their means, and any pair of numbers is in the order of the terminations.", "The slab is bare and stoichiometric. A learned potential (PET-OMat) chose its cut and starting positions, from which r²SCAN relaxed it, with its middle held. A reconstruction may have been missed, and no other thickness was tried."], "caution": "Some of these results are doubtful; see the notes after them.", "structure": {"cell": {"a": 5.607, "b": 9.872, "c": 28.833}, "sites": [["Sr", "4a", 0, 0, 0], ["Sr", "8i", 0, 0, 0.1044], ["Sr", "8i", 0, 0, 0.2111], ["Rh", "8f", 0.25, 0.25, 0.25], ["Rh", "8i", 0, 0, 0.3474], ["Rh", "8i", 0, 0, 0.4495], ["Rh", "16j", 0.25, 0.25, 0.0507], ["Rh", "16j", 0.25, 0.25, 0.1515], ["B", "8h", 0, 0.3339, 0], ["B", "16m", 0, 0.1653, 0.3989], ["B", "16m", 0, 0.1659, 0.2983]], "relaxed_in": "r²SCAN", "starting_structure": "a measured one from the Crystallography Open Database", "slab": {"atoms": 87, "thickness_A": 14.8, "surface_cell": {"a": 5.61, "b": 14.69, "gamma": 79.0}}}, "values": {"mean_surface_energy_J_per_m2": 1.82, "work_function_eV": [5.31, 3.63], "mean_tensile_surface_stress_averaged_over_directions_N_per_m": 1.0, "outer_atoms_move_out_from_slab_middle_A": [{"B": {"least": -0.55, "greatest": -0.18}}, {"Sr": {"least": -0.13, "greatest": 0.23}, "Rh": -0.07}]}, "ground_state": {"method": "r²SCAN", "program": "dft", "energy_above_hull_meV_per_atom": 0, "magnetic_order": "none"}, "notes_on_the_results": {"notes": ["Those differ slightly, which adds to the error of any difference between the runs, and can by itself fail a check.", "The cut breaks 24.7 Sr–Rh (3.05 to 3.32 Å), 14.8 Sr–B (3.00 to 3.26 Å), 9.9 Rh–B (2.16 to 2.21 Å) and 9.9 Rh–Rh (2.84 Å) bonds per nm², besides 6.2 Sr–B (3.30 to 3.31 Å) contacts, for the two new faces together."]}, "run_times": {"this_property": ["The learned potential PET-OMat, first guess at the structure, which DFT may not use (29 atoms): 12 s on 4 vCPUs (AMD EPYC).", "The learned potential PET-OMat, screening and relaxations of candidate slabs, 4 runs: from 74 s (at most 112 atoms, 1 face) to 4.5 min (at most 112 atoms, 8 faces) on 16 vCPUs (AMD EPYC), summing to 11 min.", "r²SCAN relaxation in a fixed cell, 3 runs (cell with vacuum): from 97 s (58 atoms, 28 k-points, 5 steps) to 5.2 min (87 atoms, 21 k-points, 5 steps) on 16 vCPUs, summing to 8.8 min.", "r²SCAN single point, 7 runs: from 57 s (58 atoms, 60 k-points, cell with vacuum) to 9.7 min (87 atoms, 40 k-points, cell with vacuum) on 16 vCPUs, summing to 26 min.", "r²SCAN relaxation in a fixed cell (29 atoms, 49 k-points, cell with vacuum, 5 steps): 6.0 min on 16 vCPUs (Intel Xeon).", "r²SCAN single point (29 atoms, 100 k-points, cell with vacuum): 1.9 min on 16 vCPUs (Intel Xeon).", "Together these used 14 vCPU-hours.", "These runs were for 4 cuts of its faces together."]}}